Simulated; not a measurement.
{"formula": "Ca2In", "space_group": "Pnma", "property": "vacancy", "of": {"defect": "Ca vacancy", "site": ["Ca", "4c", 0.0331, 0.25, 0.2008], "charge": 0}, "method": {"name": "r²SCAN supercell, relaxed in a fixed cell", "program": "dft", "known_error": "In 25 pure metals the vacancy's energy was 0.3 eV from the measured one on average and up to 1.1 eV off; no alloy or metallic compound was checked, and of magnetic compounds only two oxides, whose O vacancies were 0.3 and 0.9 eV too high."}, "notes": ["It is in a supercell of 48 atoms that repeats every 12.3 Å.", "Its cell was run without spin, so no moment was looked for.", "In the compound the chemical potential of Ca is at most its element's, and wherever it is lower, the vacancy costs less by as much.", "An element's sites are numbered in the order in which the structure lists them."], "caution": "The crystal's structure or ground state is in some doubt; see the notes after the results.", "values": {"formation_energy_with_its_atom_put_in_its_element_eV": 1.71, "the_same_with_no_atom_moved_eV": 2.08, "element_as": "fcc Ca (space group Fm-3m)", "change_of_net_moment_muB": null}, "structure": {"cell": {"a": 7.24, "b": 5.368, "c": 9.917}, "sites": [["Ca", "4c", 0.0331, 0.25, 0.2008], ["Ca", "4c", 0.1738, 0.25, 0.5665], ["In", "4c", 0.2264, 0.25, 0.8888]], "relaxed_in": "r²SCAN", "starting_structure": "a measured one from the Crystallography Open Database"}, "ground_state": {"method": "r²SCAN", "program": "dft", "energy_above_hull_meV_per_atom": 0, "magnetic_order": "none"}, "notes_on_the_results": {"notes": ["Of the sites that DFT relaxed, the cheapest is Ca1.", "Relaxing moves the nearest atoms: 5 In by 0.12 to 0.28 Å outwards; 8 Ca by 0.02 to 0.47 Å inwards. The distances that shorten by 0.4 Å or more, to under 3.6 Å, are 3 Ca–In from 4.03 to 3.52 Å.", "One In lies 7.1 Å away, about as far as the supercell reaches, yet its bond to one Ca, which is 6.5 Å from the defect, goes from 3.70 to 3.88 Å. So the distortion may be that of the defect and its copies together, and a lone one's may differ. A learned potential (PET-OMat) gave DFT its first guesses, and found no other low minimum by pushing the atoms around this vacancy. From the undistorted crystal, DFT reached the same energy. Also relaxed: Ca2, 0.16 eV higher (its largest move is Ca's 0.36 Å). That comparison is only on the relaxation's coarser k-points.", "The remaining notes are on the crystal's structure and ground state.", "Learned potentials relaxed some other structures of this formula and put them higher, and DFT didn't calculate them, so one may still be lower."]}, "run_times": {"this_property": ["The learned potential PET-OMat, relaxations of a supercell with a vacancy (47 atoms, 2 defect positions): 36 s on 16 vCPUs (AMD EPYC).", "r²SCAN relaxation in a fixed cell, 5 runs (16 k-points, 5 steps): from 47 s (48 atoms) to 59 s (47 atoms) on 16 vCPUs (AMD EPYC), summing to 4.4 min.", "r²SCAN single point, 4 runs: from 15 s (12 atoms, 420 k-points) to 2.2 min (47 atoms, 105 k-points) on 16 vCPUs (AMD EPYC), summing to 3.3 min.", "r²SCAN single point (12 atoms, 64 k-points): 14 s on 4 vCPUs (AMD EPYC).", "Together these used 2.2 vCPU-hours.", "Its runs, timed or not, include those on the perfect crystal, but not any shared ones behind its element's energy."]}}